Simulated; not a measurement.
{"formula": "NaPO3NH3", "space_group": "P6_3", "property": "effective masses", "method": {"name": "r²SCAN without spin–orbit coupling or phonons, as the bare bands' conductivity masses, averaged over each edge's carriers at 300 K", "program": "The DFT code and BoltzTraP2 26.3.1", "known_error": "We have no test on bands as narrow as its holes', whose masses depend strongly on the functional, and whose real carriers often hop as small polarons, while in our tests the electrons' masses of 12 semiconductors were 8% off HSE06's."}, "notes": ["A carrier's mass is the harmonic mean over directions.", "The distance to the next band is the least at one k-point, among the states within 0.1 eV of the edge.", "A density-of-states mass gives the effective density of states at 300 K, and can lie under the conductivity mass where a band isn't parabolic.", "The remaining notes are on the crystal's structure and ground state.", "The gap in r²SCAN is typically 20 to 30% too narrow, by our tests."], "values": {"electron_mass_mₑ": 0.51, "electron_masses_by_direction_mₑ": {"in the ab plane": 0.54, "along c": 0.47}, "electron_density_of_states_mass_mₑ": 0.51, "effective_density_of_conduction_states_at_300_K_per_cm3": 9.1e+18, "conduction_bottom_at": "Γ", "distance_to_the_next_conduction_band_eV": 2.73, "hole_mass_mₑ": 16, "hole_masses_by_direction_mₑ": {"in the ab plane": 14, "along c": 23}, "hole_density_of_states_mass_mₑ": 13, "effective_density_of_valence_states_at_300_K_per_cm3": 1.2e+21, "valence_top_at": "Γ", "distance_to_the_next_valence_band_eV": 0.0}, "structure": {"cell": {"a": 5.743, "c": 5.995}, "sites": [["Na", "2a", 0, 0, 0], ["P", "2b", "1/3", "2/3", 0.1901], ["O", "6c", 0.1495, 0.3739, 0.2485], ["N", "2b", "1/3", "2/3", 0.8923], ["H", "6c", 0.1549, 0.6473, 0.8314]], "relaxed_in": "r²SCAN", "starting_structure": "a calculated one from the Materials Project"}, "ground_state": {"method": "r²SCAN", "program": "dft", "energy_above_hull_meV_per_atom": 0, "magnetic_order": "none"}, "run_times": {"this_property": ["r²SCAN single point with band energies, 3 runs (18 atoms, 4×4×4 k-mesh): from 12 s (bands at 36 k-points) to 18 s (bands at 61 k-points) on 4 vCPUs (AMD EPYC), summing to 44 s.", "r²SCAN single point with band energies, 2 runs (18 atoms, 4×4×4 k-mesh, bands at 320 k-points): 11 to 15 s each on 16 vCPUs (AMD EPYC).", "BoltzTraP2, band interpolation and Boltzmann transport (18 atoms, 3 bands, 109 irreducible k-points): 5 s on 4 vCPUs (AMD EPYC).", "Together these used 10 vCPU-minutes."]}}